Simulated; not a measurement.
{"formula": "Li4(OH)3Br", "space_group": "P2_1/m", "property": "infrared spectrum", "method": {"name": "r²SCAN, from the harmonic vibrations at Γ and the Born charges", "program": "dft", "known_error": "In our tests of r²SCAN on 200 measured infrared and Raman lines of 41 crystals, half of the frequencies were within 1.6% and nine in ten within 7%, soft ones worst, but no intensity was compared with a measurement."}, "notes": ["By symmetry, the optical modes are 19Ag + 14Bg, seen in Raman spectra alone; and 13Au + 17Bu, seen in infrared spectra alone.", "Only a few kinds of bond are examined in naming a mode's motion, so it may also stretch others.", "The lines are at their harmonic, transverse frequencies. Stability away from Γ wasn't calculated. Intensities are areas, averaged over directions and for a mole of the formula as it's written. A relative one has the largest as 100, and is null where symmetry forbids the line. Brackets give the direction of the field that is absorbed. Only the main shares of the kinetic energy are given.", "Harmonic stretches of bonds to H lie several per cent above the real ones.", "The remaining notes are on the crystal's structure and ground state.", "The gap in r²SCAN is typically 20 to 30% too narrow, by our tests."], "caution": "Some of these results are doubtful; see the notes after them.", "values": {"infrared_active_lines": 30, "strongest_line_cm-1": 446, "its_intensity_km_per_mol": 734, "total_intensity_km_per_mol": 3799, "highest_polar_longitudinal_frequency_cm-1": 3783, "lines": [{"frequency_cm-1": 64, "symmetry": "Ag", "relative_intensity": null, "raman_active": true, "kinetic_energy": "Br 99%"}, {"frequency_cm-1": 73, "symmetry": "Bg", "relative_intensity": null, "raman_active": true, "kinetic_energy": "Br 92%"}, {"frequency_cm-1": 80, "symmetry": "Ag", "relative_intensity": null, "raman_active": true, "kinetic_energy": "Br 71%, O 16%"}, {"frequency_cm-1": 93, "symmetry": "Bu (⊥ b)", "relative_intensity": 3, "raman_active": false, "kinetic_energy": "Br 49%, O 31%, Li 18%"}, {"frequency_cm-1": 97, "symmetry": "Au (∥ b)", "relative_intensity": 2, "raman_active": false, "kinetic_energy": "O 38%, Br 36%, Li 22%"}, {"frequency_cm-1": 129, "symmetry": "Ag", "relative_intensity": null, "raman_active": true, "kinetic_energy": "O 47%, Li 26%, Br 24%"}, {"frequency_cm-1": 148, "symmetry": "Bg", "relative_intensity": null, "raman_active": true, "kinetic_energy": "O 64%, Li 27%", "motion": "shifts OH groups"}, {"frequency_cm-1": 148, "symmetry": "Bu (⊥ b)", "relative_intensity": 4, "raman_active": false, "kinetic_energy": "Br 47%, O 34%, Li 17%"}, {"frequency_cm-1": 158, "symmetry": "Au (∥ b)", "relative_intensity": 2, "raman_active": false, "kinetic_energy": "O 50%, Li 33%"}, {"frequency_cm-1": 178, "symmetry": "Au (∥ b)", "relative_intensity": 0, "raman_active": false, "kinetic_energy": "O 61%, Li 29%", "motion": "shifts OH groups"}, {"frequency_cm-1": 197, "symmetry": "Ag", "relative_intensity": null, "raman_active": true, "kinetic_energy": "O 71%, Li 21%", "motion": "shifts OH groups"}, {"frequency_cm-1": 202, "symmetry": "Bg", "relative_intensity": null, "raman_active": true, "kinetic_energy": "O 57%, Li 32%", "motion": "shifts OH groups"}, {"frequency_cm-1": 217, "symmetry": "Bu (⊥ b)", "relative_intensity": 0, "raman_active": false, "kinetic_energy": "O 70%, Li 22%", "motion": "shifts OH groups"}, {"frequency_cm-1": 257, "symmetry": "Ag", "relative_intensity": null, "raman_active": true, "kinetic_energy": "O 69%, Li 24%", "motion": "shifts OH groups"}, {"frequency_cm-1": 274, "symmetry": "Bg", "relative_intensity": null, "raman_active": true, "kinetic_energy": "O 81%", "motion": "shifts OH groups"}, {"frequency_cm-1": 289, "symmetry": "Au (∥ b)", "relative_intensity": 0, "raman_active": false, "kinetic_energy": "O 73%, Li 22%", "motion": "shifts OH groups"}, {"frequency_cm-1": 304, "symmetry": "Ag", "relative_intensity": null, "raman_active": true, "kinetic_energy": "Li 82%, O 15%"}, {"frequency_cm-1": 305, "symmetry": "Bu (⊥ b)", "relative_intensity": 2, "raman_active": false, "kinetic_energy": "O 62%, Li 31%", "motion": "shifts OH groups"}, {"frequency_cm-1": 310, "symmetry": "Bu (⊥ b)", "relative_intensity": 3, "raman_active": false, "kinetic_energy": "Li 78%, O 21%"}, {"frequency_cm-1": 311, "symmetry": "Bg", "relative_intensity": null, "raman_active": true, "kinetic_energy": "O 58%, Li 36%", "motion": "shifts OH groups"}, {"frequency_cm-1": 330, "symmetry": "Ag", "relative_intensity": null, "raman_active": true, "kinetic_energy": "O 70%, Li 27%", "motion": "shifts OH groups"}, {"frequency_cm-1": 350, "symmetry": "Bg", "relative_intensity": null, "raman_active": true, "kinetic_energy": "Li 85%"}, {"frequency_cm-1": 352, "symmetry": "Au (∥ b)", "relative_intensity": 2, "raman_active": false, "kinetic_energy": "Li 76%, O 18%"}, {"frequency_cm-1": 361, "symmetry": "Bu (⊥ b)", "relative_intensity": 0, "raman_active": false, "kinetic_energy": "O 59%, Li 37%", "motion": "shifts OH groups"}, {"frequency_cm-1": 374, "symmetry": "Ag", "relative_intensity": null, "raman_active": true, "kinetic_energy": "Li 67%, O 29%"}, {"frequency_cm-1": 377, "symmetry": "Bg", "relative_intensity": null, "raman_active": true, "kinetic_energy": "Li 51%, O 43%"}, {"frequency_cm-1": 386, "symmetry": "Ag", "relative_intensity": null, "raman_active": true, "kinetic_energy": "O 48%, Li 44%"}, {"frequency_cm-1": 403, "symmetry": "Ag", "relative_intensity": null, "raman_active": true, "kinetic_energy": "O 51%, Li 42%", "motion": "shifts OH groups"}, {"frequency_cm-1": 406, "symmetry": "Bu (⊥ b)", "relative_intensity": 0, "raman_active": false, "kinetic_energy": "Li 62%, O 30%"}, {"frequency_cm-1": 415, "symmetry": "Au (∥ b)", "relative_intensity": 2, "raman_active": false, "kinetic_energy": "Li 59%, O 37%"}, {"frequency_cm-1": 419, "symmetry": "Bu (⊥ b)", "relative_intensity": 7, "raman_active": false, "kinetic_energy": "Li 76%, O 21%"}, {"frequency_cm-1": 438, "symmetry": "Au (∥ b)", "relative_intensity": 9, "raman_active": false, "kinetic_energy": "Li 67%, O 31%"}, {"frequency_cm-1": 446, "symmetry": "Bu (⊥ b)", "relative_intensity": 100, "raman_active": false, "kinetic_energy": "Li 63%, O 36%"}, {"frequency_cm-1": 456, "symmetry": "Bg", "relative_intensity": null, "raman_active": true, "kinetic_energy": "Li 72%, O 20%"}, {"frequency_cm-1": 470, "symmetry": "Ag", "relative_intensity": null, "raman_active": true, "kinetic_energy": "Li 67%, O 32%"}, {"frequency_cm-1": 476, "symmetry": "Ag", "relative_intensity": null, "raman_active": true, "kinetic_energy": "Li 93%"}, {"frequency_cm-1": 481, "symmetry": "Bu (⊥ b)", "relative_intensity": 92, "raman_active": false, "kinetic_energy": "Li 63%, O 35%"}, {"frequency_cm-1": 483, "symmetry": "Au (∥ b)", "relative_intensity": 69, "raman_active": false, "kinetic_energy": "Li 66%, O 31%"}, {"frequency_cm-1": 509, "symmetry": "Ag", "relative_intensity": null, "raman_active": true, "kinetic_energy": "Li 82%"}, {"frequency_cm-1": 527, "symmetry": "Bu (⊥ b)", "relative_intensity": 6, "raman_active": false, "kinetic_energy": "Li 85%"}, {"frequency_cm-1": 530, "symmetry": "Bg", "relative_intensity": null, "raman_active": true, "kinetic_energy": "Li 72%, O 20%"}, {"frequency_cm-1": 544, "symmetry": "Au (∥ b)", "relative_intensity": 9, "raman_active": false, "kinetic_energy": "Li 69%, H 21%"}, {"frequency_cm-1": 551, "symmetry": "Bg", "relative_intensity": null, "raman_active": true, "kinetic_energy": "Li 73%, O 20%"}, {"frequency_cm-1": 577, "symmetry": "Ag", "relative_intensity": null, "raman_active": true, "kinetic_energy": "Li 83%"}, {"frequency_cm-1": 592, "symmetry": "Bg", "relative_intensity": null, "raman_active": true, "kinetic_energy": "H 84%", "motion": "turns OH groups"}, {"frequency_cm-1": 594, "symmetry": "Bu (⊥ b)", "relative_intensity": 16, "raman_active": false, "kinetic_energy": "Li 85%"}, {"frequency_cm-1": 623, "symmetry": "Au (∥ b)", "relative_intensity": 40, "raman_active": false, "kinetic_energy": "H 70%, Li 23%", "motion": "turns OH groups"}, {"frequency_cm-1": 673, "symmetry": "Au (∥ b)", "relative_intensity": 11, "raman_active": false, "kinetic_energy": "H 92%", "motion": "turns OH groups"}, {"frequency_cm-1": 677, "symmetry": "Ag", "relative_intensity": null, "raman_active": true, "kinetic_energy": "H 81%, Li 15%", "motion": "turns OH groups"}, {"frequency_cm-1": 686, "symmetry": "Au (∥ b)", "relative_intensity": 0, "raman_active": false, "kinetic_energy": "H 84%", "motion": "turns OH groups"}, {"frequency_cm-1": 690, "symmetry": "Bu (⊥ b)", "relative_intensity": 25, "raman_active": false, "kinetic_energy": "H 91%", "motion": "turns OH groups"}, {"frequency_cm-1": 693, "symmetry": "Bg", "relative_intensity": null, "raman_active": true, "kinetic_energy": "H 81%", "motion": "turns OH groups"}, {"frequency_cm-1": 717, "symmetry": "Ag", "relative_intensity": null, "raman_active": true, "kinetic_energy": "H 86%", "motion": "turns OH groups"}, {"frequency_cm-1": 728, "symmetry": "Bg", "relative_intensity": null, "raman_active": true, "kinetic_energy": "H 85%", "motion": "turns OH groups"}, {"frequency_cm-1": 742, "symmetry": "Bu (⊥ b)", "relative_intensity": 21, "raman_active": false, "kinetic_energy": "H 80%", "motion": "turns OH groups"}, {"frequency_cm-1": 789, "symmetry": "Bu (⊥ b)", "relative_intensity": 5, "raman_active": false, "kinetic_energy": "H 88%", "motion": "turns OH groups"}, {"frequency_cm-1": 801, "symmetry": "Ag", "relative_intensity": null, "raman_active": true, "kinetic_energy": "H 88%", "motion": "turns OH groups"}, {"frequency_cm-1": 3747, "symmetry": "Ag", "relative_intensity": null, "raman_active": true, "kinetic_energy": "H 94%", "motion": "stretches O–H"}, {"frequency_cm-1": 3749, "symmetry": "Bu (⊥ b)", "relative_intensity": 26, "raman_active": false, "kinetic_energy": "H 94%", "motion": "stretches O–H"}, {"frequency_cm-1": 3773, "symmetry": "Au (∥ b)", "relative_intensity": 27, "raman_active": false, "kinetic_energy": "H 94%", "motion": "stretches O–H"}, {"frequency_cm-1": 3774, "symmetry": "Bg", "relative_intensity": null, "raman_active": true, "kinetic_energy": "H 94%", "motion": "stretches O–H"}, {"frequency_cm-1": 3776, "symmetry": "Ag", "relative_intensity": null, "raman_active": true, "kinetic_energy": "H 94%", "motion": "stretches O–H"}, {"frequency_cm-1": 3778, "symmetry": "Bu (⊥ b)", "relative_intensity": 33, "raman_active": false, "kinetic_energy": "H 94%", "motion": "stretches O–H"}]}, "structure": {"cell": {"a": 5.385, "b": 7.536, "c": 6.489, "beta": 93.14}, "sites": [["Li", "2e", 0.0732, 0.25, 0.4226], ["Li", "2e", 0.4007, 0.25, 0.19], ["Li", "4f", 0.3503, 0.5216, 0.6339], ["O", "2e", 0.7543, 0.25, 0.2669], ["O", "4f", 0.2896, 0.0552, 0.3539], ["H", "2e", 0.8351, 0.25, 0.1378], ["H", "4f", 0.1948, 0.5301, 0.272], ["Br", "2e", 0.1704, 0.25, 0.8339]], "relaxed_in": "r²SCAN", "starting_structure": "a measured one from the Crystallography Open Database"}, "ground_state": {"method": "r²SCAN", "program": "dft", "energy_above_hull_meV_per_atom": 0, "magnetic_order": "none"}, "notes_on_the_results": {"notes": ["The second strongest line, at 481 cm⁻¹, is 92% as strong as the strongest, so a small error could make them change places.", "The Born charges, as means over directions and each element's atoms, are 0.97 for Li, −1.32 for O, 0.36 for H and −0.99 for Br."]}, "run_times": {"this_property": ["r²SCAN DFPT Γ-point phonons, permittivity and Born charges with their ground state (22 atoms, 36 k-points, further k-points of its own for the field's response): 29 s on 16 vCPUs (AMD EPYC)."]}}